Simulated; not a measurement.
{"formula": "Nb3O2Cl5", "space_group": "Pnnm", "property": "effective masses", "method": {"name": "r²SCAN without spin–orbit coupling or phonons, as the bare bands' conductivity masses, averaged over each edge's carriers at 300 K", "program": "The DFT code and BoltzTraP2 26.3.1"}, "notes": ["A carrier's mass is the harmonic mean over directions.", "The distance to the next band is the least at one k-point, among the states within 0.1 eV of the edge.", "Coordinates of k are in the reciprocal axes of the conventional cell."], "caution": "Some of these results are doubtful; see the notes after them.", "structure": {"cell": {"a": 8.091, "b": 14.679, "c": 6.728}, "sites": [["Nb", "4g", 0.027, 0.136, 0], ["Nb", "8h", 0.2388, 0.2399, 0.2104], ["O", "8h", 0.0098, 0.7738, 0.2204], ["Cl", "4e", 0, 0, 0.2385], ["Cl", "4g", 0.2094, 0.3725, 0], ["Cl", "4g", 0.2277, 0.6305, 0], ["Cl", "4g", 0.2946, 0.8578, 0], ["Cl", "4g", 0.3273, 0.1123, 0]], "relaxed_in": "r²SCAN", "starting_structure": "a measured one from the Crystallography Open Database"}, "values": {"electron_mass_mₑ": 3.2, "electron_masses_by_direction_mₑ": {"along a": 1.3, "along c": 7.9, "along b": 45}, "electron_density_of_states_mass_mₑ": 5.2, "effective_density_of_conduction_states_at_300_K_per_cm3": 3e+20, "conduction_bottom_at": "Γ", "distance_to_the_next_conduction_band_eV": 0.0, "hole_mass_mₑ": 4.9, "hole_masses_by_direction_mₑ": {"along a": 3.7, "along b": 3.8, "along c": 12}, "hole_density_of_states_mass_mₑ": 9.6, "effective_density_of_valence_states_at_300_K_per_cm3": 7.5e+20, "valence_top_at": "near k = (0.22, 0, 0)", "distance_to_the_next_valence_band_eV": 0.0}, "ground_state": {"method": "r²SCAN", "program": "dft", "energy_above_hull_meV_per_atom": 0, "magnetic_order": "none"}, "notes_on_the_results": {"notes": ["The gap of these bands, 1.08 eV, is well under HSE06's with spin–orbit coupling, 1.82, so their edges may be other states than the real ones, or have other shapes.", "The remaining notes are on the crystal's structure and ground state.", "At its size, the gap in r²SCAN is typically 20 to 40% too narrow, by our tests, and can be under half the real one."], "on_the_method": {"known_error": "We have no test on bands as narrow as its electrons' and holes', whose masses depend strongly on the functional, and whose real carriers often hop as small polarons."}}, "run_times": {"this_property": ["r²SCAN single point with band energies, 6 runs (40 atoms, 18 k-points): from 18 s (bands at 24 k-points) to 3.5 min (bands at 320 k-points) on 16 vCPUs, summing to 11 min.", "BoltzTraP2, band interpolation and Boltzmann transport (40 atoms, 12 bands, 657 irreducible k-points): 16 s on 4 vCPUs (AMD EPYC).", "Together these used 2.8 vCPU-hours."]}}